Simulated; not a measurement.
{"material": "Ru(0001) on PbWO₄(101) (scheelite structure)", "family": "metal films on oxides and halides", "design": {"metal": "Ru(0001)", "substrate": "PbWO4(101)"}, "interface": "Ru(0001) on PbWO₄(101) (scheelite structure)", "metal_structure": "hcp", "model": "A clean film on a clean face, at 0 K. It is strained to a common cell with at least six of its atoms to a layer, and never to a smaller one or a multiple of that, even where the two lattices match, so it usually meets the face at many different sites. The work of adhesion is the work to part them, or twice the metal's surface energy if that is less. The contact angle follows from it by the Young–Dupré equation.", "method": "r²SCAN+rVV10 with PAW at 450 eV, in the DFT code. The learned potential PET-MAD searched for the face's reconstruction and the film's placing, and DFT relaxed the lowest that it found, with the ceramic's lower half held and the film's outer layers rigid. There is no dipole correction. Each material's crystal and surface energy, and an insulator's band edges, were calculated once beforehand, and aren't among this design's timed runs.", "check_against_measurements": {"summary": "The work of adhesion was compared with published wetting, mostly read at second hand (Harding 1970, Ogino 1973, Li 1992, Gladkikh 2015, and others). Nearly all is of liquid drops, whose works were divided by 0.78, the median ratio of the liquids' measured tensions to the calculated surface energies. On 46 pairs, changes were 0.73 J/m² off, against 0.84 for predicting none, but changes of substrate alone were no better than predicting none, and Fe, Co and Ni on silica came out about 1 J/m² too low. So the least change is supported only for a change of metal. A single contact angle, fitted to all pairs, does better, at 0.60. Pairs that reacted in the laboratory were left out, though some are allowed here, such as Ti on MgO. The angle was not scored, and the height and the barrier are unchecked. Three pairs that were found later, on Y₂O₃ and BaTiO₃, were missed by 0.4 to 0.6 J/m², and leave those figures nearly as they are. Only 16 of the listed crystals were compared, so the rest are unchecked, as are films of Sb, Bi and compounds.", "properties": {"work of adhesion": {"bar": "missed, with an error in a change of 0.73 J/m² where at most 0.45 was allowed, and 73% of signs right where 80% were needed", "least_change_taken_as_resolved": "0.8 J/m²"}}, "failed": {"a work of adhesion's change between two substrates": "an error in a change of 0.68 J/m², against a bar of 0.45 and 0.60 for predicting no change"}}, "warnings": ["There is no Hubbard U, and no spin unless the metal is a magnet, so electrons that pass to the oxide's cations are poorly described.", "There is no spin–orbit coupling, which weakens the bonds of metallic bismuth, and lowers the conduction edge of a compound of lead or bismuth."], "work_of_adhesion_J_per_m2": 1.01, "work_to_part_J_per_m2": 1.01, "work_to_part_before_sides_relax_J_per_m2": 1.92, "work_to_part_by_PET_MAD_J_per_m2": 0.54, "given_back_as_sides_relax_J_per_m2": {"film": 0.04, "ceramic": 0.88}, "contact_angle_degrees": 134, "metal_surface_energy_J_per_m2": 3.24, "ceramic_surface_energy_mean_of_both_faces_J_per_m2": 0.5, "first_layer_above_highest_ceramic_atom_angstrom": 2.04, "first_layer_to_nearest_ceramic_atom": {"Ru–Pb": {"least_angstrom": 2.66, "mean_angstrom": 3.44, "film_atoms": 17, "film_atoms_near_the_least": 3, "near_means_within_angstrom": 0.35}, "Ru–O": {"least_angstrom": 2.06, "mean_angstrom": 2.75, "film_atoms": 17, "film_atoms_near_the_least": 7, "near_means_within_angstrom": 0.35}, "Ru–W": {"least_angstrom": 3.04, "mean_angstrom": 3.85, "film_atoms": 17, "film_atoms_near_the_least": 6, "near_means_within_angstrom": 0.35}}, "in_the_top_angstrom_of_a_cell_of_the_bare_face": "3 O and 1 Pb", "area_angstrom2": 107.3, "film_principal_strains": [0.0135, -0.0104], "angle_as_laid_between_film_shortest_in_plane_bond_and_face_shortest_repeat_degrees": 25.7, "k_mesh": [4, 2, 1], "electron_barrier_with_HSE06_edges_eV": 1.66, "ceramic_HSE06_gap_on_its_mesh_eV": 4.36, "barrier_range_over_the_middle_atoms_eV": 0.67, "barrier_definition": "The bulk's HSE06 conduction edge, lined up on the electrostatic potential at the slab's middle atoms, less the slab's r²SCAN+rVV10 Fermi level. The range is the span of those atoms' line-ups. That span is between single sites of a thin, relaxed slab, and isn't the mean's error. In 173 test designs the innermost atoms alone moved the mean by at most about 0.25 eV.", "bulk_HSE06_and_r2SCAN_edges_seconds_on_16_CPUs": 376, "crystals": ["PbWO₄ is indexed in I41/a, with a = 5.452 Å, c = 11.933 Å, as DFT relaxed it. It started from the Crystallography Open Database's entry 9009813, which PET-MAD relaxed first."], "structure_relaxed_by_PET_MAD": {"cell_angstrom": [[-5.011, 5.035, 0.0], [-11.289, -10.07, 0.0], [0.0, 0.0, 28.345]], "elements": ["Pb", "Pb", "Pb", "O", "O", "O", "O", "O", "O", "O", "O", "O", "W", "W", "W", "O", "O", "O", "O", "O", "O", "W", "W", "W", "O", "O", "O", "O", "O", "O", "O", "O", "O", "Pb", "Pb", "Pb", "Pb", "Pb", "Pb", "O", "O", "O", "O", "O", "O", "O", "O", "O", "W", "W", "W", "O", "O", "O", "O", "O", "O", "W", "W", "W", "O", "O", "O", "O", "O", "O", "O", "O", "O", "Pb", "Pb", "Pb", "Ru", "Ru", "Ru", "Ru", "Ru", "Ru", "Ru", "Ru", "Ru", "Ru", "Ru", "Ru", "Ru", "Ru", "Ru", "Ru", "Ru", "Ru", "Ru", "Ru", "Ru", "Ru", "Ru", "Ru", "Ru", "Ru", "Ru", "Ru", "Ru", "Ru", "Ru", "Ru", "Ru", "Ru", "Ru", "Ru", "Ru", "Ru", "Ru", "Ru", "Ru", "Ru", "Ru", "Ru", "Ru", "Ru", "Ru", "Ru", "Ru", "Ru", "Ru", "Ru", "Ru", "Ru", "Ru", "Ru", "Ru", "Ru", "Ru", "Ru", "Ru", "Ru", "Ru", "Ru", "Ru", "Ru", "Ru", "Ru"], "positions_angstrom": [[-8.578, -5.43, 5.634], [-15.682, -5.43, 5.634], [-6.486, -0.395, 5.634], [-8.982, -1.136, 5.5], [-11.074, -6.171, 5.5], [-1.878, -1.136, 5.5], [-11.712, -1.904, 6.036], [-13.804, -6.939, 6.036], [-4.608, -1.904, 6.036], [-13.634, -4.142, 6.412], [-4.438, 0.892, 6.412], [-6.531, -4.142, 6.412], [-10.054, -1.877, 6.676], [-12.147, -6.912, 6.676], [-2.95, -1.877, 6.676], [-9.478, -3.591, 6.914], [-11.57, -8.626, 6.914], [-7.385, 1.444, 6.914], [-9.138, -6.584, 7.589], [-4.953, 3.486, 7.589], [-7.046, -1.549, 7.589], [-13.568, -3.242, 7.921], [-4.372, 1.792, 7.921], [-6.465, -3.242, 7.921], [-9.942, -0.999, 8.24], [-12.035, -6.034, 8.24], [-2.839, -0.999, 8.24], [-11.941, -3.136, 8.644], [-2.745, 1.899, 8.644], [-4.838, -3.136, 8.644], [-14.589, -4.162, 9.067], [-5.393, 0.873, 9.067], [-7.486, -4.162, 9.067], [-10.022, -4.692, 9.182], [-0.826, 0.343, 9.182], [-7.93, 0.343, 9.182], [-11.423, -1.177, 10.312], [-13.523, -6.155, 10.356], [-4.245, -1.101, 10.315], [-8.867, -6.818, 10.598], [-4.753, 3.352, 10.474], [-6.805, -1.731, 10.562], [-9.514, -2.793, 10.918], [-11.594, -7.782, 10.872], [-7.416, 2.215, 10.906], [-11.292, -5.053, 11.584], [-2.303, 0.088, 11.409], [-9.288, -0.011, 11.891], [-10.002, -7.684, 11.677], [-5.774, 2.403, 11.601], [-7.874, -2.696, 11.612], [-14.44, -4.322, 11.958], [-5.072, 0.806, 11.944], [-7.245, -4.334, 11.864], [-12.21, -2.884, 13.062], [-2.84, 2.69, 12.582], [-5.113, -3.666, 14.24], [-11.395, -4.451, 13.262], [-2.228, 1.044, 12.921], [-9.144, -0.056, 13.655], [-7.871, -1.913, 13.226], [-9.97, -6.774, 13.223], [-5.848, 3.298, 13.137], [-9.868, -4.117, 14.171], [-11.854, -8.866, 13.506], [-7.512, 0.451, 14.322], [-12.43, -5.495, 14.293], [-3.163, 0.306, 14.267], [-5.21, -6.364, 14.359], [-7.897, -5.8, 13.94], [-15.202, -5.596, 13.972], [-5.373, -1.148, 13.864], [-19.385, -4.597, 16.424], [-17.066, -3.125, 16.485], [-14.793, -1.658, 16.506], [-12.513, -0.131, 16.558], [-10.231, 1.371, 16.413], [-19.19, -7.236, 16.523], [-16.95, -5.79, 16.534], [-14.662, -4.268, 16.537], [-12.408, -2.809, 16.512], [-10.093, -1.345, 16.422], [-19.004, -9.882, 16.422], [-16.786, -8.413, 16.529], [-14.524, -6.972, 16.519], [-12.264, -5.484, 16.421], [-14.926, 1.03, 16.396], [-12.634, 2.514, 16.495], [-21.654, -6.058, 16.563], [-20.074, -5.955, 18.57], [-17.83, -4.474, 18.547], [-15.533, -2.998, 18.577], [-13.25, -1.531, 18.58], [-10.915, -0.041, 18.532], [-19.962, -8.642, 18.519], [-17.663, -7.15, 18.592], [-15.384, -5.674, 18.58], [-13.079, -4.2, 18.558], [-10.787, -2.711, 18.515], [-8.518, -1.215, 18.512], [-17.536, -9.811, 18.582], [-15.222, -8.348, 18.556], [-17.942, -1.815, 18.541], [-15.683, -0.321, 18.509], [-13.411, 1.156, 18.553], [-11.101, 2.599, 18.562], [-19.374, -4.587, 20.717], [-17.087, -3.106, 20.717], [-14.8, -1.625, 20.717], [-12.514, -0.144, 20.717], [-10.227, 1.337, 20.717], [-19.228, -7.252, 20.717], [-16.942, -5.771, 20.717], [-14.655, -4.29, 20.717], [-12.368, -2.81, 20.717], [-10.081, -1.329, 20.717], [-19.083, -9.918, 20.717], [-16.796, -8.437, 20.717], [-14.509, -6.956, 20.717], [-12.222, -5.475, 20.717], [-14.946, 1.041, 20.717], [-12.659, 2.522, 20.717], [-21.661, -6.067, 20.717], [-20.088, -5.969, 22.845], [-17.801, -4.488, 22.845], [-15.514, -3.007, 22.845], [-13.227, -1.526, 22.845], [-10.94, -0.045, 22.845], [-19.942, -8.634, 22.845], [-17.655, -7.153, 22.845], [-15.368, -5.672, 22.845], [-13.081, -4.192, 22.845], [-10.794, -2.711, 22.845], [-8.508, -1.23, 22.845], [-17.509, -9.819, 22.845], [-15.222, -8.338, 22.845], [-17.947, -1.822, 22.845], [-15.66, -0.342, 22.845], [-13.373, 1.139, 22.845], [-11.086, 2.62, 22.845]]}, "structure_relaxed_by_DFT": {"cell_angstrom": [[-5.011, 5.035, 0.0], [-11.289, -10.07, 0.0], [0.0, 0.0, 28.345]], "elements": ["Pb", "Pb", "Pb", "O", "O", "O", "O", "O", "O", "O", "O", "O", "W", "W", "W", "O", "O", "O", "O", "O", "O", "W", "W", "W", "O", "O", "O", "O", "O", "O", "O", "O", "O", "Pb", "Pb", "Pb", "Pb", "Pb", "Pb", "O", "O", "O", "O", "O", "O", "O", "O", "O", "W", "W", "W", "O", "O", "O", "O", "O", "O", "W", "W", "W", "O", "O", "O", "O", "O", "O", "O", "O", "O", "Pb", "Pb", "Pb", "Ru", "Ru", "Ru", "Ru", "Ru", "Ru", "Ru", "Ru", "Ru", "Ru", "Ru", "Ru", "Ru", "Ru", "Ru", "Ru", "Ru", "Ru", "Ru", "Ru", "Ru", "Ru", "Ru", "Ru", "Ru", "Ru", "Ru", "Ru", "Ru", "Ru", "Ru", "Ru", "Ru", "Ru", "Ru", "Ru", "Ru", "Ru", "Ru", "Ru", "Ru", "Ru", "Ru", "Ru", "Ru", "Ru", "Ru", "Ru", "Ru", "Ru", "Ru", "Ru", "Ru", "Ru", "Ru", "Ru", "Ru", "Ru", "Ru", "Ru", "Ru", "Ru", "Ru", "Ru", "Ru", "Ru", "Ru", "Ru"], "positions_angstrom": [[-8.578, -5.43, 5.634], [-15.682, -5.43, 5.634], [-6.486, -0.395, 5.634], [-8.982, -1.136, 5.5], [-11.074, -6.171, 5.5], [-1.878, -1.136, 5.5], [-11.712, -1.904, 6.036], [-13.804, -6.939, 6.036], [-4.608, -1.904, 6.036], [-13.634, -4.142, 6.412], [-4.438, 0.892, 6.412], [-6.531, -4.142, 6.412], [-10.054, -1.877, 6.676], [-12.147, -6.912, 6.676], [-2.95, -1.877, 6.676], [-9.478, -3.591, 6.914], [-11.57, -8.626, 6.914], [-7.385, 1.444, 6.914], [-9.138, -6.584, 7.589], [-4.953, 3.486, 7.589], [-7.046, -1.549, 7.589], [-13.568, -3.242, 7.921], [-4.372, 1.792, 7.921], [-6.465, -3.242, 7.921], [-9.942, -0.999, 8.24], [-12.035, -6.034, 8.24], [-2.839, -0.999, 8.24], [-11.941, -3.136, 8.644], [-2.745, 1.899, 8.644], [-4.838, -3.136, 8.644], [-14.589, -4.162, 9.067], [-5.393, 0.873, 9.067], [-7.486, -4.162, 9.067], [-10.022, -4.692, 9.182], [-0.826, 0.343, 9.182], [-7.93, 0.343, 9.182], [-11.371, -1.192, 10.401], [-13.54, -6.144, 10.385], [-4.274, -1.142, 10.382], [-8.924, -6.737, 10.549], [-4.752, 3.329, 10.436], [-6.833, -1.647, 10.414], [-9.456, -2.91, 10.906], [-11.618, -7.77, 10.828], [-7.404, 2.152, 10.905], [-11.45, -4.888, 11.701], [-2.234, 0.011, 11.292], [-9.147, -0.255, 11.758], [-10.022, -7.655, 11.626], [-5.754, 2.352, 11.57], [-7.795, -2.664, 11.523], [-14.362, -4.238, 11.901], [-5.052, 0.753, 11.908], [-6.984, -4.208, 11.714], [-12.273, -3.399, 14.03], [-2.862, 2.573, 12.48], [-5.133, -3.987, 14.079], [-11.296, -4.836, 13.476], [-2.187, 0.947, 12.823], [-9.016, -0.288, 13.546], [-7.677, -1.979, 13.198], [-10.029, -6.744, 13.177], [-5.837, 3.259, 13.099], [-9.669, -4.324, 14.118], [-11.826, -8.926, 13.436], [-7.486, 0.432, 14.254], [-12.392, -6.064, 14.239], [-3.122, 0.135, 14.112], [-5.08, -6.652, 14.197], [-7.528, -6.044, 13.705], [-15.129, -5.693, 13.873], [-5.121, -1.529, 13.696], [-19.302, -4.959, 16.255], [-17.002, -3.521, 16.279], [-14.722, -2.034, 16.303], [-12.448, -0.519, 16.353], [-10.18, 0.991, 16.259], [-19.137, -7.621, 16.323], [-16.874, -6.186, 16.319], [-14.596, -4.649, 16.343], [-12.322, -3.208, 16.233], [-10.012, -1.704, 16.259], [-18.947, -10.244, 16.263], [-16.711, -8.807, 16.322], [-14.464, -7.359, 16.326], [-12.183, -5.913, 16.287], [-14.812, 0.655, 16.243], [-12.567, 2.136, 16.302], [-21.584, -6.435, 16.349], [-20.01, -6.349, 18.354], [-17.737, -4.859, 18.342], [-15.464, -3.384, 18.353], [-13.167, -1.916, 18.343], [-10.872, -0.429, 18.351], [-19.887, -9.016, 18.334], [-17.593, -7.533, 18.363], [-15.31, -6.06, 18.348], [-13.011, -4.576, 18.346], [-10.736, -3.092, 18.31], [-8.446, -1.605, 18.328], [-17.452, -10.2, 18.377], [-15.166, -8.72, 18.344], [-17.881, -2.209, 18.356], [-15.595, -0.715, 18.328], [-13.317, 0.763, 18.354], [-11.036, 2.237, 18.35], [-19.304, -4.97, 20.471], [-17.017, -3.489, 20.471], [-14.73, -2.008, 20.471], [-12.443, -0.527, 20.471], [-10.156, 0.954, 20.471], [-19.158, -7.635, 20.471], [-16.871, -6.154, 20.471], [-14.584, -4.674, 20.471], [-12.297, -3.193, 20.471], [-10.01, -1.712, 20.471], [-19.012, -10.301, 20.471], [-16.725, -8.82, 20.471], [-14.438, -7.339, 20.471], [-12.151, -5.858, 20.471], [-14.876, 0.657, 20.471], [-12.589, 2.138, 20.471], [-21.59, -6.451, 20.471], [-20.017, -6.352, 22.599], [-17.73, -4.871, 22.599], [-15.444, -3.39, 22.599], [-13.157, -1.909, 22.599], [-10.87, -0.429, 22.599], [-19.872, -9.018, 22.599], [-17.585, -7.537, 22.599], [-15.298, -6.056, 22.599], [-13.011, -4.575, 22.599], [-10.724, -3.094, 22.599], [-8.437, -1.613, 22.599], [-17.439, -10.202, 22.599], [-15.152, -8.721, 22.599], [-17.876, -2.206, 22.599], [-15.589, -0.725, 22.599], [-13.302, 0.756, 22.599], [-11.016, 2.237, 22.599]]}, "notes_on_the_results": {"warnings": ["In every placing that PET-MAD tried, some atom left its layer, so this interface is not abrupt."]}, "run_times": ["search of a film's placings with PET-MAD (140 atoms): 264 s on 16 vCPUs (AMD EPYC).", "r²SCAN+rVV10 relaxation of a slab, 6 runs (68 to 140 atoms): 71 to 2,764 s each on 16 vCPUs (AMD EPYC, Intel Xeon).", "r²SCAN+rVV10 levels of a slab (140 atoms): 357 s on 16 vCPUs (Intel Xeon)."]}